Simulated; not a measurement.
{"formula": "FeB", "space_group": "Pnma", "property": "relaxed structure and ground state", "method": {"name": "revPBE+D3", "program": "dft", "in_general": "The crystal is relaxed with density functional theory in a plane-wave PAW code, using revPBE+D3, with spin. That is revPBE, a GGA functional, with the D3(BJ) correction for dispersion forces. DFT starts from a learned potential's guess (PET-MAD or PET-OMat) where that lies near the starting structure, and from the starting structure too where the guess goes far. A few collinear magnetic orders are tried wherever a moment survives, and the relaxation keeps the starting symmetry unless such an order lowers it. All this is at 0 K, for perfectly ordered crystals, without zero-point energy, spin–orbit coupling or a Hubbard U."}, "values": {"volume_Å3_per_atom": 7.69, "density_g_per_cm3": 7.19, "formation_energy_eV_per_atom": -0.451, "band_gap_eV": 0.0, "magnetic_order": "ferromagnetic", "net_spin_moment_μB_per_formula_unit": 1.14, "largest_atomic_spin_moment_μB": 1.17}, "structure": {"cell": {"a": 5.332, "b": 2.918, "c": 3.955}, "sites": [["Fe", "4c", 0.1773, 0.25, 0.1209], ["B", "4c", 0.035, 0.25, 0.6204]], "relaxed_in": "revPBE+D3", "starting_structure": "a measured one from the Crystallography Open Database", "before_relaxation": {"space_group": "Pnma", "cell": {"a": 5.502, "b": 2.948, "c": 4.06}, "sites": [["Fe", "4c", 0.1771, 0.25, 0.1199], ["B", "4c", 0.0363, 0.25, 0.6141]]}}, "measured": ["Measured at 300 K: a = 5.502 Å, b = 2.948 Å and c = 4.060 Å (Bocarsly et al., Chemistry of Materials, 2019; COD 4003012). The relaxed volume is 6.6% smaller. In the measured cell, the relaxed fractional coordinates put every atom within 0.03 Å of its measured place."], "notes_on_the_results": {"notes": ["Relaxed FeB: space group Pnma, 8 atoms in the primitive cell, 7.69 Å³ per atom, 7.19 g/cm³", "Neighbours: Fe has 7 B (2 at 2.11, 4 at 2.12 and 1 at 2.13 Å) and 10 Fe at 2.57 to 2.92 Å. B has 2 B at 1.78 Å (110° apart) and 7 Fe (2 at 2.11, 4 at 2.12 and 1 at 2.13 Å).", "Formation energy: −0.451 eV per atom, from ferromagnetic bcc Fe (space group Im-3m) and α-rhombohedral B (space group R-3m).", "Magnetism: ferromagnetic, with a net moment of 1.14 μB per formula unit (μ₀M = 0.864 T). The moments within atomic spheres, whose radii are about 0.4 of each atom's shortest bond and so grow with it, are Fe 1.17, B −0.04 μB.", "This is the lowest state found from 20 collinear starts. On the structure relaxed from parallel spins, rougher runs with fewer k-points give the states these energies in meV per Fe, by the share of Fe–Fe pairs that are opposed: parallel, 0; 1/3 at 2.58 Å and half at 2.85 Å, +36; half at 2.58 Å and none at 2.85 Å, +39; 5/12 at 2.58 Å and 1/4 at 2.85 Å, +45; all at 2.58 Å and none at 2.85 Å, +59. With each relaxed and with the full k-points, the best other state lies 25 meV per Fe higher. The list leaves out further states, from +64 up.", "Band gap (revPBE+D3): none, so it is a metal. The density of states at the Fermi level, averaged over about 0.1 eV, is 0.80 per eV per atom. Its spin polarisation is 76%, in favour of the minority spin."]}, "run_times": {"this_calculation": ["revPBE+D3 single point, 17 runs (8 atoms): from 4 s (540 k-points, light settings) to 34 s (1,560 k-points, spin-polarised) on 4 vCPUs, summing to 3.3 min.", "revPBE+D3 single point, 14 runs (spin-polarised): from 4 s (16 atoms, 280 k-points, light settings) to 47 s (32 atoms, 400 k-points) on 16 vCPUs, summing to 2.6 min.", "revPBE+D3 relaxation, 4 runs (spin-polarised): from 28 s (8 atoms, 630 k-points, 8 steps) to 2.2 min (16 atoms, 320 k-points, 4 steps) on 16 vCPUs, summing to 5.1 min.", "revPBE+D3 relaxation, with its SCF unconverged (16 atoms, 320 k-points, spin-polarised, 1 step): 76 s on 16 vCPUs (AMD EPYC).", "revPBE+D3 single point with band energies (8 atoms, 1,560 k-points, bands at 550 k-points, spin-polarised): 11 s on 16 vCPUs (AMD EPYC).", "s-dftd3, D3 dispersion energies at several volumes (8 atoms): 1 s on 4 vCPUs (AMD EPYC).", "Together these used 2.7 vCPU-hours."]}}